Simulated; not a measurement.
{"formula": "Rb3InV2O8", "space_group": "P-3m1", "property": "Bader charges", "method": {"name": "r²SCAN, with Bader's analysis of the density", "program": "our DFT code", "known_error": "In our tests on over 100 crystals, our DFT code's and VASP's mean charges of an element differed by 0.01 e in the median, and by about 0.3 e at most, in perchlorates, where our DFT code's match a calculation with all the electrons."}, "notes": ["Sites are numbered by element in the order of the structure's list, and are given only where an element's atoms differ by 0.05 e or more.", "A Bader charge is not an oxidation state: in a salt it's usually smaller, and in an alloy it also counts how the atoms share the space.", "Our own script averages the atoms' charges, and gives any maximum of the density on a bond between two like atoms of a non-metal or metalloid to those atoms.", "The remaining notes are on the crystal's structure and ground state.", "In a chromate or an alkali metal's vanadate, the gap in r²SCAN can be too wide, as four were by 15 to 23% in our tests."], "values": {"mean_charges_e": {"Rb": 0.87, "In": 2.07, "V": 2.23, "O": -1.14}, "charges_of_unlike_sites_e": {"O1": -1.02, "O2": -1.18}, "mean_basin_volumes_Å3": {"Rb": 24.7, "In": 11.5, "V": 7.4, "O": 16.6}}, "structure": {"cell": {"a": 5.881, "c": 7.79}, "sites": [["Rb", "1a", 0, 0, 0], ["Rb", "2d", "1/3", "2/3", 0.2986], ["In", "1b", 0, 0, 0.5], ["V", "2d", "1/3", "2/3", 0.7353], ["O", "2d", "1/3", "2/3", 0.9468], ["O", "6i", 0.1725, 0.8275, 0.6622]], "relaxed_in": "r²SCAN", "starting_structure": "a calculated one, made by putting other elements into a structure from the Materials Project or the Crystallography Open Database and relaxing it with the learned potential PET-OMat"}, "ground_state": {"method": "r²SCAN", "program": "our DFT code", "energy_above_hull_meV_per_atom": 0, "magnetic_order": "none"}, "run_times": {"this_property": ["Our DFT code, r²SCAN single point with Bader charges (14 atoms, 240 k-points): 33 s on 4 vCPUs (Intel Xeon)."]}}